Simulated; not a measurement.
{"formula": "YVO4", "space_group": "I4_1/amd", "property": "relaxed structure and ground state", "method": {"name": "BEEF-vdW", "program": "VASP 6.6.1", "in_general": "The crystal is relaxed with density functional theory in VASP, a plane-wave PAW code, using BEEF-vdW, a nonlocal van der Waals functional that was trained on molecules, solids and surfaces, with spin. DFT starts from a learned potential's guess (PET-MAD or PET-OMat) where that lies near the starting structure, and from the starting structure too where the guess goes far. A few collinear magnetic orders are tried wherever a moment survives, and the relaxation keeps the starting symmetry unless such an order lowers it. All this is at 0 K, for perfectly ordered crystals, without zero-point energy, spin–orbit coupling or a Hubbard U. VASP gives the energies, forces and stresses, and our own optimiser moves the atoms and the cell, with the stress corrected for the finite cutoff."}, "structure": {"origin_choice": 2, "cell": {"a": 7.214, "c": 6.345}, "sites": [["Y", "4a", 0, 0.75, 0.125], ["V", "4b", 0, 0.25, 0.375], ["O", "16h", 0, 0.0663, 0.2017]], "relaxed_in": "BEEF-vdW", "starting_structure": "a measured one from the Crystallography Open Database", "before_relaxation": {"space_group": "I4_1/amd", "origin_choice": 2, "cell": {"a": 7.118, "c": 6.289}, "sites": [["Y", "4a", 0, 0.75, 0.125], ["V", "4b", 0, 0.25, 0.375], ["O", "16h", 0, 0.0658, 0.2008]]}}, "values": {"volume_Å3_per_atom": 13.76, "density_g_per_cm3": 4.1, "formation_energy_eV_per_atom": -3.076, "band_gap_eV": 2.91, "least_direct_gap_eV": 2.91, "magnetic_order": "none"}, "measured": ["Measured at an unlisted temperature: a = 7.118 Å and c = 6.289 Å (Chakoumakos et al., Journal of Solid State Chemistry, 1994; COD 9009764). The relaxed volume is 3.6% larger. In the measured cell, the relaxed fractional coordinates put every atom within 0.01 Å of its measured place."], "notes_on_the_results": {"notes": ["Relaxed YVO₄: space group I4_1/amd, 12 atoms in the primitive cell, 13.76 Å³ per atom, 4.10 g/cm³", "Neighbours: Y has 8 O (4 at 2.33 and 4 at 2.46 Å) [distorted YO₈ triangular dodecahedron]. V has 4 O at 1.72 Å [VO₄ tetrahedron, angles 101 to 114°]. O has 1 V at 1.72 Å and 2 Y at 2.33 and 2.46 Å. The shortest Y–V distance is 3.17 Å, Y–Y 3.94 Å and V–V 3.94 Å.", "Formation energy: −3.076 eV per atom, from hcp Y (space group P6_3/mmc), bcc V (space group Im-3m) and O₂ molecules.", "Magnetism: no moments survive from a start with parallel spins.", "Band gap (BEEF-vdW): 2.91 eV, direct, at Γ."]}, "run_times": {"this_calculation": ["VASP, BEEF-vdW single point, 2 runs (12 atoms): 56 s (3×3×3 k-mesh, spin-polarised, light settings) and 2.0 min (5×5×5 k-mesh) on 16 vCPUs (AMD EPYC).", "The learned potential PET-OMat, finite-difference Hessian to precondition DFT's relaxation (12 atoms): 14 s on 4 vCPUs (Intel Xeon).", "VASP, BEEF-vdW relaxation (12 atoms, 3×3×3 k-mesh, 3 steps): 95 s on 16 vCPUs (AMD EPYC).", "VASP, BEEF-vdW single point with band energies (12 atoms, 4×4×4 k-mesh, bands at 79 k-points): 2.6 min on 16 vCPUs (AMD EPYC).", "Together these used 1.9 vCPU-hours."]}}